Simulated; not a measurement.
{"formula": "V6Ni16Si7", "space_group": "Fm-3m", "property": "shifts of the vibrations at Γ with pressure", "method": {"name": "harmonic modes at Γ, from force constants by displacements in r²SCAN, in cells with 2% less and more volume, with the shape and atoms relaxed, in the same magnetic order", "program": "The DFT code, with our own scripts for the modes and their slopes", "known_error": "In our only test on a metal, Sb, the slope was nearly twice the measured one, while in 14 insulators without moments, half of 62 measured slopes, all under 10 cm⁻¹ per GPa, were met within 0.4."}, "notes": ["A Grüneisen parameter is −d ln ν/d ln V, and a slope is that times the frequency over the bulk modulus, both at zero pressure and 0 K.", "In our tests, two codes' Grüneisen parameters differed by up to 0.15 for lines above 170 cm⁻¹, and mostly by up to 0.4 for those from 90 to 150, and none under 90 was compared. For a line near 90 cm⁻¹ that pressure softens fast, they were −5.9 and −4.4.", "In our tests on 20 non-magnetic metals in r²SCAN, 1.5 times the k-points along each axis changed the highest line's Grüneisen parameter by 3% or less in 18, and by 10 and 14% in the other two.", "The magnetic order lowers the symmetry, and so splits some lines. Their means are given.", "The k-points can move a metal's low modes far: in our tests a denser mesh raised one by half in one metal, and made a large imaginary one real in another.", "The remaining notes are on the crystal's structure and ground state.", "r²SCAN can give a metal moments that are too large, or that the real one lacks, and can choose the wrong order."], "caution": "Some of these results are doubtful; see the notes after them.", "structure": {"cell": {"a": 10.997}, "sites": [["V", "24e", 0.303, 0, 0], ["Ni", "32f", 0.117, 0.117, 0.117], ["Ni", "32f", 0.3324, 0.3324, 0.3324], ["Si", "4a", 0, 0, 0], ["Si", "24d", 0, 0.25, 0.25]], "relaxed_in": "r²SCAN", "starting_structure": "a calculated one from the Materials Project"}, "values": {"highest_mode_slope_cm-1_per_GPa": 4.3, "highest_mode_gruneisen_parameter": 1.77, "least_gruneisen_parameter_of_modes_from_50_cm-1": 0.4, "modes": [{"frequency_cm-1": 119, "symmetry": "Eg", "allowed_in": "Raman", "gruneisen_parameter": 0.4, "slope_cm-1_per_GPa": 0.2, "kinetic_energy_and_motion": "V 87%"}, {"frequency_cm-1": 132, "symmetry": "T2g", "allowed_in": "Raman", "gruneisen_parameter": 0.9, "slope_cm-1_per_GPa": 0.6, "kinetic_energy_and_motion": "Ni 65%, V 35%"}, {"frequency_cm-1": 138, "symmetry": "T2u", "allowed_in": "neither Raman nor infrared", "gruneisen_parameter": 1.4, "slope_cm-1_per_GPa": 1.0, "kinetic_energy_and_motion": "Ni 73%, Si 26%"}, {"frequency_cm-1": 138, "symmetry": "T1u", "allowed_in": "infrared", "gruneisen_parameter": 0.8, "slope_cm-1_per_GPa": 0.5, "kinetic_energy_and_motion": "V 80%, Ni 20%"}, {"frequency_cm-1": 155, "symmetry": "T1g", "allowed_in": "neither Raman nor infrared", "gruneisen_parameter": 1.8, "slope_cm-1_per_GPa": 1.4, "kinetic_energy_and_motion": "Ni 99%"}, {"frequency_cm-1": 157, "symmetry": "T1u", "allowed_in": "infrared", "gruneisen_parameter": 1.0, "slope_cm-1_per_GPa": 0.8, "kinetic_energy_and_motion": "Ni 65%, V 23%"}, {"frequency_cm-1": 158, "symmetry": "A1g", "allowed_in": "Raman", "gruneisen_parameter": 2.4, "slope_cm-1_per_GPa": 1.9, "kinetic_energy_and_motion": "V 99%"}, {"frequency_cm-1": 160, "symmetry": "Eu", "allowed_in": "neither Raman nor infrared", "gruneisen_parameter": 1.6, "slope_cm-1_per_GPa": 1.3, "kinetic_energy_and_motion": "Ni 98%"}, {"frequency_cm-1": 182, "symmetry": "T1g", "allowed_in": "neither Raman nor infrared", "gruneisen_parameter": 2.01, "slope_cm-1_per_GPa": 1.8, "kinetic_energy_and_motion": "V 94%"}, {"frequency_cm-1": 183, "symmetry": "T2u", "allowed_in": "neither Raman nor infrared", "gruneisen_parameter": 1.7, "slope_cm-1_per_GPa": 1.5, "kinetic_energy_and_motion": "V 82%"}, {"frequency_cm-1": 189, "symmetry": "Eu", "allowed_in": "neither Raman nor infrared", "gruneisen_parameter": 1.39, "slope_cm-1_per_GPa": 1.3, "kinetic_energy_and_motion": "Ni 79%, Si 21%"}, {"frequency_cm-1": 192, "symmetry": "T1u", "allowed_in": "infrared", "gruneisen_parameter": 1.28, "slope_cm-1_per_GPa": 1.2, "kinetic_energy_and_motion": "Ni 77%, Si 18%"}, {"frequency_cm-1": 197, "symmetry": "T2g", "allowed_in": "Raman", "gruneisen_parameter": 1.86, "slope_cm-1_per_GPa": 1.8, "kinetic_energy_and_motion": "Ni 93%"}, {"frequency_cm-1": 203, "symmetry": "T2u", "allowed_in": "neither Raman nor infrared", "gruneisen_parameter": 1.39, "slope_cm-1_per_GPa": 1.4, "kinetic_energy_and_motion": "Ni 61%, Si 26%"}, {"frequency_cm-1": 208, "symmetry": "T1u", "allowed_in": "infrared", "gruneisen_parameter": 1.87, "slope_cm-1_per_GPa": 1.9, "kinetic_energy_and_motion": "V 49%, Ni 36%"}, {"frequency_cm-1": 209, "symmetry": "Eg", "allowed_in": "Raman", "gruneisen_parameter": 2.0, "slope_cm-1_per_GPa": 2.1, "kinetic_energy_and_motion": "Ni 87%"}, {"frequency_cm-1": 218, "symmetry": "T1u", "allowed_in": "infrared", "gruneisen_parameter": 1.68, "slope_cm-1_per_GPa": 1.8, "kinetic_energy_and_motion": "Ni 68%, Si 19%"}, {"frequency_cm-1": 218, "symmetry": "A2u", "allowed_in": "neither Raman nor infrared", "gruneisen_parameter": 1.42, "slope_cm-1_per_GPa": 1.5, "kinetic_energy_and_motion": "Ni 100%"}, {"frequency_cm-1": 226, "symmetry": "T2g", "allowed_in": "Raman", "gruneisen_parameter": 2.08, "slope_cm-1_per_GPa": 2.3, "kinetic_energy_and_motion": "Ni 52%, V 48%"}, {"frequency_cm-1": 232, "symmetry": "T2g", "allowed_in": "Raman", "gruneisen_parameter": 1.95, "slope_cm-1_per_GPa": 2.2, "kinetic_energy_and_motion": "Ni 92%"}, {"frequency_cm-1": 232, "symmetry": "A1g", "allowed_in": "Raman", "gruneisen_parameter": 1.32, "slope_cm-1_per_GPa": 1.5, "kinetic_energy_and_motion": "Ni 99%"}, {"frequency_cm-1": 269, "symmetry": "T1g", "allowed_in": "neither Raman nor infrared", "gruneisen_parameter": 1.87, "slope_cm-1_per_GPa": 2.5, "kinetic_energy_and_motion": "Ni 95%"}, {"frequency_cm-1": 274, "symmetry": "A2u", "allowed_in": "neither Raman nor infrared", "gruneisen_parameter": 1.76, "slope_cm-1_per_GPa": 2.4, "kinetic_energy_and_motion": "Ni 100%"}, {"frequency_cm-1": 293, "symmetry": "Eg", "allowed_in": "Raman", "gruneisen_parameter": 1.72, "slope_cm-1_per_GPa": 2.5, "kinetic_energy_and_motion": "Ni 100%"}, {"frequency_cm-1": 297, "symmetry": "T2u", "allowed_in": "neither Raman nor infrared", "gruneisen_parameter": 2.19, "slope_cm-1_per_GPa": 3.2, "kinetic_energy_and_motion": "Si 76%, Ni 22%; stretches Ni–Si"}, {"frequency_cm-1": 306, "symmetry": "T1u", "allowed_in": "infrared", "gruneisen_parameter": 1.98, "slope_cm-1_per_GPa": 3.0, "kinetic_energy_and_motion": "Si 83%; stretches Ni–Si"}, {"frequency_cm-1": 307, "symmetry": "T2g", "allowed_in": "Raman", "gruneisen_parameter": 1.87, "slope_cm-1_per_GPa": 2.9, "kinetic_energy_and_motion": "Ni 98%"}, {"frequency_cm-1": 308, "symmetry": "A1g", "allowed_in": "Raman", "gruneisen_parameter": 1.82, "slope_cm-1_per_GPa": 2.8, "kinetic_energy_and_motion": "Ni 100%"}, {"frequency_cm-1": 344, "symmetry": "T1u", "allowed_in": "infrared", "gruneisen_parameter": 1.88, "slope_cm-1_per_GPa": 3.2, "kinetic_energy_and_motion": "Si 83%; stretches Ni–Si"}, {"frequency_cm-1": 378, "symmetry": "T2u", "allowed_in": "neither Raman nor infrared", "gruneisen_parameter": 1.98, "slope_cm-1_per_GPa": 3.7, "kinetic_energy_and_motion": "Si 57%, Ni 41%; stretches Ni–Si"}, {"frequency_cm-1": 446, "symmetry": "T1u", "allowed_in": "infrared", "gruneisen_parameter": 1.74, "slope_cm-1_per_GPa": 3.9, "kinetic_energy_and_motion": "Si 75%, Ni 25%; stretches Ni–Si"}, {"frequency_cm-1": 470, "symmetry": "A2u", "allowed_in": "neither Raman nor infrared", "gruneisen_parameter": 1.66, "slope_cm-1_per_GPa": 3.9, "kinetic_energy_and_motion": "Si 100%; stretches Ni–Si"}, {"frequency_cm-1": 488, "symmetry": "T1u", "allowed_in": "infrared", "gruneisen_parameter": 1.74, "slope_cm-1_per_GPa": 4.2, "kinetic_energy_and_motion": "Si 81%, Ni 19%; stretches Ni–Si"}, {"frequency_cm-1": 490, "symmetry": "Eu", "allowed_in": "neither Raman nor infrared", "gruneisen_parameter": 1.77, "slope_cm-1_per_GPa": 4.3, "kinetic_energy_and_motion": "Si 78%, Ni 22%; stretches Ni–Si"}], "bulk_modulus_GPa": 202}, "ground_state": {"method": "r²SCAN", "program": "dft", "energy_above_hull_meV_per_atom": 0, "magnetic_order": "ferrimagnetic"}, "notes_on_the_results": {"notes": ["In frozen waves, with the same functional and other k-points, the mode nearest to the one at 119 cm⁻¹ lies at 129, so that frequency is doubtful.", "If it's really a metal, free electrons largely hide the infrared lines.", "A separate calculation of its harmonic spectrum, by frozen waves, found no imaginary mode at its own wavevectors.", "The remaining notes are on the crystal's structure and ground state.", "A non-collinear magnetic order, of which none was calculated, is likely to be lower.", "In its magnetic order, a distortion shifts atoms by up to 0.02 Å, which is averaged out in the structure that is given."]}, "run_times": {"this_property": ["r²SCAN relaxation in a fixed cell, 7 runs (29 atoms, 7×7×7 k-mesh, spin-polarised): from 96 s (3 steps) to 5.7 min (4 steps) on 16 vCPUs, summing to 19 min.", "r²SCAN finite-difference Γ-point phonons with their ground state, 3 runs (29 atoms, 7×7×7 k-mesh, spin-polarised): 2.0 to 2.4 h each on 16 vCPUs, summing to 6.7 h.", "Together these used 112 vCPU-hours."]}}